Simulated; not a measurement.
{"formula": "Nb3Cr3C", "space_group": "Fd-3m", "property": "relaxed structure and formation energy", "method": {"name": "r²SCAN", "program": "dft", "known_error": "On alloys and other crystals with few anions or none in our tests, it missed measured formation enthalpies by 0.05 eV per atom and volumes by 1.5% on average. Its competing phases and elements may have used one too. Put on one zero, their energies agreed within 0.13 meV per atom in nine of ten, but about one magnetic run in fifty ended in another state."}, "notes": ["A learned potential took the relaxation's first steps, and DFT finished it. No distortion of lower symmetry was looked for, except any that an order of spins or orbitals brings, so the crystal may be unstable against one.", "The hull is built from a list of measured and predicted phases of these elements, in the same method. Most of those were relaxed by a learned potential and then loosely by DFT, which in a few left the potential's cell as it was.", "In our tests the cohesive energies of 22 transition metals missed by 0.4 eV per atom on average, and a compound carries its elements' errors in proportion.", "The states at the Fermi level are averaged over about 0.1 eV.", "A label such as Cr1 counts that element's sites, in the structure's order.", "The formation energy is relative to bcc Nb, antiferromagnetic bcc Cr and graphite.", "Our list of phases has no other structure of this formula, so none was compared.", "r²SCAN puts the magnetic metals Cr, Fe and Co too low in energy beside many of their compounds, so one that has been made can seem unstable, most of all where that element is among its competing phases. In our tests, the formation energies of CoSb, Co₂P, Zr₂Co, HfCo₂, FeGe, FeSi and Cr₃Si lay about 0.1 to 0.2 eV per atom above measured ones, but those of Pt's alloys with Cr or Fe (CrPt₃, FePt, FePt₃ and Fe₃Pt) lay about as far below.", "This is the lowest state found from 37 collinear starts."], "values": {"formation_energy_eV_per_atom": -0.114, "energy_above_hull_meV_per_atom": 139, "cohesive_energy_eV_per_atom": 5.45, "band_gap_eV": 0.0, "states_at_fermi_level_per_eV_per_atom": 0.19, "unenhanced_sommerfeld_coefficient_mJ_per_K2_per_mol_of_atoms": 0.44, "density_g_per_cm3": 7.81, "volume_Å3_per_atom": 13.57, "magnetic_order": "none", "dimensions_of_bonding": 3, "is_polar": false, "nearest_neighbours_Å": {"Nb–C": 2.18, "Cr–Cr": 2.46}, "neighbours": {"Nb": "2 C at 2.18 Å (138° apart), 6 Cr (2 at 2.80, 2 at 2.92 and 2 at 2.93 Å) and 8 Nb (4 at 3.02 and 4 at 3.13 Å)", "Cr1": "6 Cr at 2.46 Å and 6 Nb at 2.92 Å [icosahedron]", "Cr2": "6 Cr (3 at 2.46 and 3 at 2.55 Å) and 6 Nb (3 at 2.80 and 3 at 2.93 Å) [icosahedron]", "C": "6 Nb at 2.18 Å [CNb₆ octahedron]"}, "lowest_mixture_of_other_formulas": [{"formula": "Nb2C", "space_group": "Pnma", "share_of_atoms": 0.429, "formation_energy_eV_per_atom": -0.591, "structure_is_from": "the Materials Project"}, {"formula": "Cr", "share_of_atoms": 0.429}, {"formula": "Nb", "share_of_atoms": 0.143}], "energy_above_that_mixture_meV_per_atom": 139}, "structure": {"origin_choice": 2, "cell": {"a": 11.498}, "sites": [["Nb", "48f", 0.4326, 0.125, 0.125], ["Cr", "16c", 0, 0, 0], ["Cr", "32e", 0.2034, 0.2034, 0.2034], ["C", "16d", 0.5, 0.5, 0.5]], "relaxed_in": "r²SCAN", "before_relaxation": {"source": "a calculated one from the Materials Project", "space_group": "Fd-3m", "origin_choice": 2, "cell": {"a": 11.565}, "sites": [["Nb", "48f", 0.4326, 0.125, 0.125], ["Cr", "16c", 0, 0, 0], ["Cr", "32e", 0.2035, 0.2035, 0.2035], ["C", "16d", 0.5, 0.5, 0.5]]}}, "notes_on_the_results": {"notes": ["The relaxed crystal is itself among the listed phases, one from the Materials Project, and the Materials Project or the COD lists a sample in its space group.", "It has no gap, as the valence and conduction bands overlap, by at least 0.44 eV."]}, "run_times": {"relaxation_and_ground_state": ["r²SCAN single point, 20 runs (28 atoms): from 10 s (108 k-points, light settings) to 5.8 min (5×5×5 k-mesh, spin-polarised, light settings) on 4 vCPUs, summing to 38 min.", "r²SCAN single point, 17 runs (spin-polarised): from 17 s to 7.8 min (both of those: 28 atoms, 5×5×5 k-mesh, light settings) on 16 vCPUs, summing to 42 min.", "r²SCAN single point, 4 runs (spin-polarised, light settings): from 5 s to 10 s (both of those: 28 atoms, 5×5×5 k-mesh) on one H100 GPU, summing to 29 s.", "r²SCAN relaxation (28 atoms, 5×5×5 k-mesh, 5 steps): 23 s on 4 vCPUs (AMD EPYC 9R45).", "r²SCAN relaxation (28 atoms, 5×5×5 k-mesh, spin-polarised, 10 steps): 84 s on 16 vCPUs (AMD EPYC).", "r²SCAN single point, 2 runs (28 atoms, 5×5×5 k-mesh, spin-polarised, light settings): 85 s to 18 min each on 16 vCPUs.", "r²SCAN single point, with its SCF unconverged (28 atoms, 5×5×5 k-mesh, spin-polarised, light settings): 9.1 min on 4 vCPUs (Intel Xeon Platinum 8488C).", "r²SCAN relaxation (28 atoms, 5×5×5 k-mesh, spin-polarised, 11 steps): 10 min on 16 vCPUs (AMD EPYC).", "r²SCAN single point with band energies (28 atoms, 5×5×5 k-mesh, bands at 29 k-points): 9 s on 16 vCPUs (AMD EPYC).", "r²SCAN single point with band energies (28 atoms, 5×5×5 k-mesh, bands at 97 k-points): 3 s on one H100 GPU.", "r²SCAN single point with band energies, 2 runs (28 atoms, 5×5×5 k-mesh): 16 s (bands at 6 k-points) and 39 s (bands at 8 k-points) on 4 vCPUs (AMD EPYC).", "Together these used 23 vCPU-hours and 33 s of an H100."]}}